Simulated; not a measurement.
{"formula": "YIrGe2", "space_group": "Immm", "property": "optical response and colour of a metal", "method": {"name": "r²SCAN", "program": "dft", "known_error": "In our tests on 21 metals, its reflectance near 633 nm missed the measured one by 4 percentage points in the median, but by 19 to 28 in copper, TiN and AuAl₂, and in an earlier test by 38 in VN."}, "notes": ["The spectrum is that of independent particles, without local fields or spin–orbit coupling. The free electrons' damping isn't calculated, but taken as 0.1 eV. The transitions between bands are smeared by 0.1 eV, and their lifetimes, which would smooth peaks and dips, are left out.", "A reflectance is a flat surface's at normal incidence, and the colour is that of its mirror reflection in daylight. They and ε are means over polarisations. The film is free-standing and has that mean ε, and the sunlight is AM1.5G. The sphere is far smaller than the wavelength, and a value for a range is a mean over photon energy. The dip is the lowest clear local minimum from 390 to 750 nm, and its place is only rough.", "The lowest plasmon is taken as the first energy at which ε₁ rises through zero with an ε₂ under 2, or under 5 if that zero is sharp. The strongest peak of energy loss can lie far higher. Over 8 eV ε₁ often grazes zero, so the plasmon can be many eV wide, and another zero could have counted. Its energy hasn't been tested against measurement."], "structure": {"cell": {"a": 4.267, "b": 8.836, "c": 16.075}, "sites": [["Y", "4g", 0, 0.2396, 0], ["Y", "4i", 0, 0, 0.2058], ["Ir", "8l", 0, 0.2485, 0.3546], ["Ge", "4i", 0, 0, 0.4224], ["Ge", "4j", 0.5, 0, 0.0767], ["Ge", "8l", 0, 0.346, 0.201]], "relaxed_in": "r²SCAN", "starting_structure": "a calculated one from the Materials Project"}, "values": {"unscreened_plasma_energy_of_free_electrons_eV": 3.27, "least_unscreened_plasma_energy_over_polarisations_eV": 2.3, "polarisation_of_plasmon_and_onset": "along a", "lowest_plasmon_eV": 17.97, "interband_onset_eV": null, "reflectance_percent": {"450 nm": 44, "550 nm": 43, "633 nm": 42, "650 nm": 41}, "permittivity_at_633_nm": {"ε1": 8.2, "ε2": 14}, "dip_in_reflectance": {"wavelength_nm": 670, "reflectance_percent": 41}, "interband_ε2": {"0.5 eV": 44, "0.75 eV": 26, "1 eV": 23, "1.25 eV": 19, "1.5 eV": 15, "2 eV": 14, "3 eV": 14, "5 eV": 10}, "colour_CIELAB": {"L*": 71, "a*": 1, "b*": -1, "C*": 1}, "sunlight_absorbed_by_an_opaque_piece_percent": 51, "daylight_through_a_10_nm_film_percent": 30, "width_of_hyperbolic_range_eV": 0.0, "absorption_of_a_small_sphere_in_water_um2_per_um3": {"400 to 700 nm": 12, "700 to 1350 nm": 7.4}, "mean_interband_ε2_from_800_to_2500_nm": 24}, "ground_state": {"method": "r²SCAN", "program": "dft", "energy_above_hull_meV_per_atom": 0, "magnetic_order": "none"}, "notes_on_the_results": {"notes": ["The free electrons' plasma energy is 3.27 eV (4.6 along a, 2.3 along b and 2.4 along c). The plasmon is given for light polarised along a, where the crystal conducts best. That polarisation's ε₁ first rises through zero at 1.37 eV, but with an ε₂ of 10 that is too damped to count as a plasmon. The lowest zero that is sharp, or has little loss, is the plasmon at 17.97 eV.", "For light polarised along a, the ε₂ of the transitions between bands is already over 1 at 0.3 eV, the lowest energy that is looked at, so no onset is given. A clear window, in which it stays under 1 just above the plasmon, is looked for only where the plasmon lies under 5 eV.", "At 633 nm, by axis, ε is 5.3 + 10i along a, 12 + 13i along b and 8.0 + 19i along c. Depending on the polarisation, it reflects 37% along a, 41% along b and 48% along c, a contrast of 11 points.", "The absorption of a small sphere of it in water has no strong, clear peak between 0.5 and 5 eV, but rises to 45 μm² per μm³ by 5 eV. The sphere's plasmon needs ε₁ near −3.5 and a small ε₂.", "From 4.48 eV to 6.13 eV, ε₁ is negative for one polarisation and positive for another, and that is the widest of several such stretches. But to count as hyperbolic it has to be larger in size than ε₂ in both, and no such range is 0.05 eV wide. Within that stretch it comes nearest at 4.86 eV, where ε is 2.3 + 11i along a, −2.6 + 13i along b and 0.58 + 9.3i along c."]}, "run_times": {"this_property": ["r²SCAN single point with independent-particle optics (16 atoms, 225 k-points, 128 empty bands): 24 min on 16 vCPUs (AMD EPYC)."]}}